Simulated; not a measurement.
{"formula": "MgMo2O4", "space_group": "Cm", "property": "band gap", "method": {"name": "HSE06, without phonons or spin–orbit coupling", "program": "dft", "known_error": "In our one test on a magnet of a 4d or 5d metal HSE06's gap was about 2 eV wider than the measured one, and in 44 magnetic insulators of 3d metals it missed by 0.7 eV on average."}, "notes": ["Whether the gap is direct is judged in the zone of the magnetic cell, which is twice as large as the crystal's primitive cell and folds its bands.", "An atomic sphere holds only a third to three quarters of a 4d or 5d ion's spin.", "The remaining notes are on the crystal's structure and ground state.", "The gap in r²SCAN+U may be too narrow, but a U on Mo or W can also open a gap in a crystal that is really a metal.", "r²SCAN+U can choose the wrong magnetic order, or give one to a crystal that really has none."], "caution": "Some of these results are doubtful; see the notes after them.", "structure": {"cell": {"a": 10.018, "b": 6.507, "c": 15.151, "beta": 97.69}, "sites": [["Mg", "2a", 0, 0, 0], ["Mg", "2a", 0.0149, 0, 0.2384], ["Mg", "2a", 0.0306, 0, 0.6177], ["Mg", "2a", 0.325, 0, 0.6473], ["Mg", "2a", 0.6539, 0, 0.9528], ["Mg", "2a", 0.7031, 0, 0.3264], ["Mo", "2a", 0.1957, 0, 0.4528], ["Mo", "2a", 0.2794, 0, 0.8861], ["Mo", "2a", 0.3583, 0, 0.2835], ["Mo", "2a", 0.5084, 0, 0.1117], ["Mo", "2a", 0.7361, 0, 0.5992], ["Mo", "2a", 0.8284, 0, 0.7847], ["Mo", "4b", 0.0609, 0.2517, 0.7842], ["Mo", "4b", 0.2594, 0.25, 0.114], ["Mo", "4b", 0.4594, 0.248, 0.4509], ["O", "2a", 0.0075, 0, 0.3689], ["O", "2a", 0.0226, 0, 0.8692], ["O", "2a", 0.1683, 0, 0.7302], ["O", "2a", 0.1839, 0, 0.1856], ["O", "2a", 0.3134, 0, 0.0275], ["O", "2a", 0.3901, 0, 0.5267], ["O", "2a", 0.4743, 0, 0.8487], ["O", "2a", 0.5349, 0, 0.3809], ["O", "2a", 0.6282, 0, 0.7121], ["O", "2a", 0.7017, 0, 0.1943], ["O", "2a", 0.8264, 0, 0.0435], ["O", "2a", 0.8817, 0, 0.5158], ["O", "4b", 0.0782, 0.2774, 0.0267], ["O", "4b", 0.1367, 0.2182, 0.5509], ["O", "4b", 0.2408, 0.3078, 0.8695], ["O", "4b", 0.2728, 0.2185, 0.3666], ["O", "4b", 0.3881, 0.292, 0.683], ["O", "4b", 0.4435, 0.2211, 0.2031]], "relaxed_in": "r²SCAN+U (U = 2.7 eV on Mo)", "starting_structure": "a calculated one from the Materials Project"}, "values": {"band_gap_eV": 1.48, "gap_type": "direct", "least_direct_gap_eV": 1.48, "sizes_of_the_largest_moments_within_atomic_spheres_μB": {"Mo": 1.65}}, "ground_state": {"method": "r²SCAN+U", "program": "dft", "energy_above_hull_meV_per_atom": 68, "band_gap_eV": 1.84, "magnetic_order": "antiferromagnetic"}, "notes_on_the_results": {"notes": ["HSE06 can hold up moments and open a false gap in a compound of a 4d or 5d metal that is really a metal, as many ruthenates and molybdates are.", "The remaining notes are on the crystal's structure and ground state.", "The crystal's relaxation began in space group P1 with 42 atoms in the primitive cell, and ended within 0.03 Å of the higher symmetry of space group Cm.", "The crystal lies 68 meV per atom above another structure of this formula, one from the Materials Project in space group Fd-3m.", "A U works against bonds between atoms of Mo or W, and favours moments in their place. In this crystal, atoms of Mo or W have moments, and their polyhedra share edges or faces. Not all such neighbours really bond. But if these do, their moments, their couplings and the gap may be false, and a form with shorter bonds may be more stable. An oxide may also seem much more stable than it is: of 36 with such moments, the U lowered the energy above the hull in 28, and by over 100 meV per atom in 11."]}, "run_times": {"this_property": ["HSE06 single point with band energies (84 atoms, 9 k-points, bands at 2 k-points, spin-polarised): 2.1 min on 32 vCPUs (AMD EPYC).", "PBEsol+U single point (84 atoms, 9 k-points, spin-polarised): 16 s on 16 vCPUs (AMD EPYC).", "HSE06 single point (84 atoms, 9 k-points, spin-polarised): 82 s on 32 vCPUs (AMD EPYC).", "Together these used 1.9 vCPU-hours."]}}